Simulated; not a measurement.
{"formula": "ZrIr5", "space_group": "Cmmm", "property": "optical response and colour of a metal", "method": {"name": "r²SCAN", "program": "dft", "known_error": "In our tests on 21 metals, its reflectance near 633 nm missed the measured one by 4 percentage points in the median, but by 19 to 28 in copper, TiN and AuAl₂, and in an earlier test by 38 in VN."}, "notes": ["The spectrum is that of independent particles, without local fields or spin–orbit coupling. The free electrons' damping isn't calculated, but taken as 0.1 eV. The transitions between bands are smeared by 0.1 eV, and their lifetimes, which would smooth peaks and dips, are left out.", "A reflectance is a flat surface's at normal incidence, and the colour is that of its mirror reflection in daylight. They and ε are means over polarisations. The film is free-standing and has that mean ε, and the sunlight is AM1.5G. The sphere is far smaller than the wavelength, and a value for a range is a mean over photon energy.", "The lowest plasmon is taken as the first energy at which ε₁ rises through zero with an ε₂ under 2, or under 5 if that zero is sharp. The strongest peak of energy loss can lie far higher. Over 8 eV ε₁ often grazes zero, so the plasmon can be many eV wide, and another zero could have counted. Its energy hasn't been tested against measurement."], "values": {"unscreened_plasma_energy_of_free_electrons_eV": 5.31, "least_unscreened_plasma_energy_over_polarisations_eV": 3.81, "polarisation_of_plasmon_and_onset": "along a", "lowest_plasmon_eV": 13.79, "interband_onset_eV": null, "reflectance_percent": {"450 nm": 61, "550 nm": 63, "633 nm": 65, "650 nm": 65}, "permittivity_at_633_nm": {"ε1": -5.5, "ε2": 37}, "interband_ε2": {"0.5 eV": 102, "0.75 eV": 75, "1 eV": 58, "1.25 eV": 48, "1.5 eV": 40, "2 eV": 35, "3 eV": 21, "5 eV": 11}, "plasmonic_quality_−ε1/ε2_at_633_nm": 0.15, "colour_CIELAB": {"L*": 84, "a*": 1, "b*": 3, "C*": 3}, "sunlight_absorbed_by_an_opaque_piece_percent": 33, "daylight_through_a_10_nm_film_percent": 13, "width_of_hyperbolic_range_eV": 0.0, "absorption_of_a_small_sphere_in_water_um2_per_um3": {"400 to 700 nm": 9.7, "700 to 1350 nm": 3.2}, "mean_interband_ε2_from_800_to_2500_nm": 61}, "structure": {"cell": {"a": 3.913, "b": 11.87, "c": 3.904}, "sites": [["Zr", "2a", 0, 0, 0], ["Ir", "2c", 0.5, 0, 0.5], ["Ir", "4i", 0, 0.3326, 0], ["Ir", "4j", 0, 0.1724, 0.5]], "relaxed_in": "r²SCAN", "starting_structure": "a calculated one from the Alexandria database"}, "ground_state": {"method": "r²SCAN", "program": "dft", "energy_above_hull_meV_per_atom": 63, "magnetic_order": "none"}, "notes_on_the_results": {"notes": ["The free electrons' plasma energy is 5.31 eV (6.0 along a, 3.8 along b and 5.8 along c). The plasmon is given for light polarised along a, where the crystal conducts best. That polarisation's ε₁ first rises through zero at 3.09 eV, but with an ε₂ of 18 that is too damped to count as a plasmon. The lowest zero that is sharp, or has little loss, is the plasmon at 13.79 eV.", "For light polarised along a, the ε₂ of the transitions between bands is already over 1 at 0.3 eV, the lowest energy that is looked at, so no onset is given. A clear window, in which it stays under 1 just above the plasmon, is looked for only where the plasmon lies under 5 eV.", "At 633 nm, depending on the polarisation, it reflects 64% along a, 68% along b and 64% along c, a contrast of 3 points by the unrounded values.", "The absorption of a small sphere of it in water has no strong, clear peak between 0.5 and 5 eV, but rises to 45 μm² per μm³ by 5 eV. The sphere's plasmon needs ε₁ near −3.5 and a small ε₂.", "From 3.10 eV to 3.59 eV, ε₁ is negative for one polarisation and positive for another, and that is the widest of several such stretches. But to count as hyperbolic it has to be larger in size than ε₂ in both, and no such range is 0.05 eV wide. Within that stretch it comes nearest at 3.28 eV, where ε is 3.9 + 21i along a, −3.0 + 18i along b and −4.5 + 23i along c."]}, "run_times": {"this_property": ["r²SCAN single point with independent-particle optics (6 atoms, 648 k-points, 324-point k-mesh for the optics, 110 bands, k·p interpolation between the k-points): 1.8 min on 4 vCPUs (Intel Xeon)."]}}